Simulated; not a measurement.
{"formula": "CrNi9Al2", "space_group": "P4/mmm", "property": "optical response and colour of a metal", "method": {"name": "r²SCAN", "program": "dft", "known_error": "In our tests on 21 metals, its reflectance near 633 nm missed the measured one by 4 percentage points in the median, but by 19 to 28 in copper, TiN and AuAl₂, and in an earlier test by 38 in VN."}, "notes": ["The spectrum is that of independent particles, without local fields or spin–orbit coupling. The free electrons' damping isn't calculated, but taken as 0.1 eV. The transitions between bands are smeared by 0.1 eV, and their lifetimes, which would smooth peaks and dips, are left out.", "A reflectance is a flat surface's at normal incidence, and the colour is that of its mirror reflection in daylight. They and ε are means over polarisations. The film is free-standing and has that mean ε, and the sunlight is AM1.5G. The sphere is far smaller than the wavelength, and a value for a range is a mean over photon energy.", "These are the figures of the magnetic order that is given, and can change much with that order. The plasma energy and colour can be far off if the moments are false.", "The lowest plasmon is taken as the first energy at which ε₁ rises through zero with an ε₂ under 2, or under 5 if that zero is sharp. The strongest peak of energy loss can lie far higher. Over 8 eV ε₁ often grazes zero, so the plasmon can be many eV wide, and another zero could have counted. Its energy hasn't been tested against measurement.", "The remaining notes are on the crystal's structure and ground state.", "r²SCAN puts the magnetic metals Cr, Fe and Co too low in energy beside many of their compounds, so one that has been made can seem unstable, most of all where that element is among its competing phases.", "r²SCAN can give a metal moments that are too large, or that the real one lacks, and can choose the wrong order."], "structure": {"cell": {"a": 3.523, "c": 10.562}, "sites": [["Cr", "1a", 0, 0, 0], ["Ni", "1c", 0.5, 0.5, 0], ["Ni", "2e", 0, 0.5, 0.5], ["Ni", "2h", 0.5, 0.5, 0.3333], ["Ni", "4i", 0, 0.5, 0.1654], ["Al", "2g", 0, 0, 0.3346]], "relaxed_in": "r²SCAN", "starting_structure": "a calculated one, made by putting other elements into a structure from the Materials Project or the Crystallography Open Database and relaxing it with the learned potential PET-OMat"}, "values": {"unscreened_plasma_energy_of_free_electrons_eV": 2.77, "least_unscreened_plasma_energy_over_polarisations_eV": 2.13, "polarisation_of_plasmon_and_onset": "across c", "lowest_plasmon_eV": 13.21, "interband_onset_eV": null, "reflectance_percent": {"450 nm": 63, "550 nm": 67, "633 nm": 69, "650 nm": 70}, "permittivity_at_633_nm": {"ε1": -14, "ε2": 30}, "interband_ε2": {"0.5 eV": 60, "0.75 eV": 58, "1 eV": 61, "1.25 eV": 65, "1.5 eV": 50, "2 eV": 29, "3 eV": 12, "5 eV": 5.9}, "plasmonic_quality_−ε1/ε2_at_633_nm": 0.46, "colour_CIELAB": {"L*": 86, "a*": 0, "b*": 3, "C*": 3}, "sunlight_absorbed_by_an_opaque_piece_percent": 32, "daylight_through_a_10_nm_film_percent": 17, "width_of_hyperbolic_range_eV": 0.0, "absorption_of_a_small_sphere_in_water_um2_per_um3": {"400 to 700 nm": 13, "700 to 1350 nm": 2.6}, "mean_interband_ε2_from_800_to_2500_nm": 59}, "ground_state": {"method": "r²SCAN", "program": "dft", "energy_above_hull_meV_per_atom": 4, "magnetic_order": "ferrimagnetic"}, "notes_on_the_results": {"notes": ["The free electrons' plasma energy is 2.77 eV (3.0 across c and 2.1 along c). The plasmon is given for light polarised across c, where the crystal conducts best. That polarisation's ε₁ first rises through zero at 0.47 eV, but with an ε₂ of 70 that is too damped to count as a plasmon. The lowest zero that is sharp, or has little loss, is the plasmon at 13.21 eV.", "Up to 8 eV, the mean ε₂ of the transitions between bands has a local peak of 8.4 at 5.7 eV. For light polarised across c, the ε₂ of the transitions between bands is already over 1 at 0.3 eV, the lowest energy that is looked at, so no onset is given. A clear window, in which it stays under 1 just above the plasmon, is looked for only where the plasmon lies under 5 eV.", "At 633 nm, depending on the polarisation, it reflects 69% across c and 71% along c, a contrast of 2 points.", "Between 0.5 and 5 eV, a small sphere of it in water absorbs with its most prominent peak at 4.96 eV, where its cross-section for each volume is 74 μm² per μm³ and ε is −1.2 + 6.3i for the polarisation that absorbs most. The sphere's plasmon needs ε₁ near −3.5 and a small ε₂.", "From 5.08 eV to 5.40 eV, ε₁ is negative for one polarisation and positive for another, and that is the widest of several such stretches. But to count as hyperbolic it has to be larger in size than ε₂ in both, and no such range is 0.05 eV wide. Within that stretch it comes nearest at 5.16 eV, where ε is 0.48 + 6.1i across c and −0.47 + 6.2i along c."]}, "run_times": {"this_property": ["r²SCAN single point with independent-particle optics (12 atoms, 726 k-points, 363-point k-mesh for the optics, 188 bands, k·p interpolation between the k-points, spin-polarised): 82 s on 16 vCPUs (AMD EPYC)."]}}